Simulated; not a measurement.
{"formula": "ZnAl2O4", "space_group": "Fd-3m", "property": "point defect", "of": {"defect": "Al on Zn's site"}, "method": {"name": "HSE06 supercell at one k-point, with the atoms relaxed from where r²SCAN left them after a search in PBEsol, and corrected for its size, with r²SCAN's changes of energy in a larger supercell of 182 atoms", "program": "VASP 6.6.1, with our DFT code for the band gap and the permittivities, and pydefect 0.10.1 for the correction", "known_error": "This sort of defect wasn't checked systematically, but donors' levels deeper than 0.1 eV were 0.3 eV from measured ones on average, and anion vacancies' 0.5 eV; those tests had no larger supercell and no relaxation in the hybrid."}, "notes": ["Charges from +1 to −1 were calculated, in a supercell of 84 atoms whose images lie 9.9 Å apart. There, at one mean-value k-point, away from Γ, VASP relaxed eleven defect structures with PBEsol, and then, with r²SCAN, the best at each charge that the defect held. A relaxation stops, often at its first step in the second functional, once it is predicted to gain under 4 meV more in the first or 8 meV in the second, and that gain is counted. One that runs out of steps may have up to 50 meV left. The size correction (after Kumagai and Oba) uses a static permittivity of 8.6.", "Only the nearest neighbours are listed, so longer bonds may be left out.", "The remaining notes are on the crystal's structure and ground state.", "The gap in r²SCAN is typically 20 to 30% too narrow, by our tests."], "caution": "Some of these results are doubtful; see the notes after them.", "values": {"host_band_gap_eV": 5.99, "stable_charges": [1, 0], "transition_levels": [{"charges": "+1/0", "above_valence_band_eV": 5.92, "below_conduction_band_eV": 0.07, "kind": "shallow donor"}]}, "structure": {"origin_choice": 2, "cell": {"a": 8.079}, "sites": [["Zn", "8a", 0.125, 0.125, 0.125], ["Al", "16d", 0.5, 0.5, 0.5], ["O", "32e", 0.2641, 0.2641, 0.2641]], "relaxed_in": "r²SCAN", "starting_structure": "a measured one from the Crystallography Open Database"}, "ground_state": {"method": "r²SCAN", "program": "our DFT code", "energy_above_hull_meV_per_atom": 0, "magnetic_order": "none"}, "notes_on_the_results": {"notes": ["VASP then relaxed the perfect cell and three of the defect's structures in HSE06, on the same lattice. The perfect cell's atoms hardly moved. The valence-band top is the perfect cell's highest level, moved by r²SCAN's step from its k-point to the true top, and the gap of 6.0 eV is HSE06's by our DFT code.", "With r²SCAN, VASP also relaxed the states that are stable or nearly so in a larger supercell, of 182 atoms whose images lie 12.8 Å apart, and corrected them likewise. That changed their energies by −0.03 eV at +1. HSE06 wasn't run in that cell, and its energies at those charges are given the same changes.", "As the Fermi level rises through the gap, the defect's charge goes from +1 to 0. (+1/0) is shallow: no deeper state of its electron was found, and a hydrogen-like model with a calculated band mass of 0.37 free-electron masses binds it by roughly 0.069 eV. No negative state was found to be stable in the gap.", "Counting from the valence-band top, the study from r²SCAN's energies, in the same gap, has (+1/0) shallow, about 0.069 eV from the conduction-band bottom by a hydrogen-like model.", "At a charge of +1, it has 4 O at 1.80 Å, where Zn had 4 O at 1.95 Å.", "In HSE06 some of the charge is in a band at a charge of 0, so that state is left out.", "The defect's own relaxation in HSE06 gained 0.01 eV at +1 and 0.03 eV at −1.", "At a charge of −1 the extra electrons spread widely from each of the search's usual starting structures that settled in PBEsol, whose conduction band lies too low. So four distorted starting structures were relaxed again at a k-point where that band lies 0.92 eV higher. The lowest structure that kept those electrons localised was relaxed in r²SCAN at the usual k-point, and kept them there too.", "These further numbers aren't settled. A state at a charge of 0 isn't counted, since some of the charge is in a band. If it is counted, then by HSE06's own states, at +1, 0 and −1, (+1/0) lies 0.38 eV inside the conduction band. The energy of so spread an electron depends on the cell. At its one k-point, the perfect crystal's lowest empty level lies 0.79 eV above the conduction-band bottom, and the electron gains up to 0.17 eV by exchange with itself.", "A shallow level's depth isn't the hybrid's own, since the model takes its mass and permittivity from the study in r²SCAN. HSE06 often makes so wide a gap too narrow, by a few tenths of an eV or, in the widest, by over 2 eV, so levels may lie further from one edge or both than is given, and one just inside the true gap may be missed."]}, "run_times": {"this_property": ["Our DFT code, r²SCAN single point (14 atoms, 4×4×4 k-mesh): 7 s on 4 vCPUs (Intel Xeon Platinum 8488C).", "Our DFT code, HSE06 single point (14 atoms, 4×4×4 k-mesh): 12 s on 16 vCPUs (AMD EPYC).", "Our DFT code, r²SCAN single point with band energies (14 atoms, 5×5×5 k-mesh, bands at 4 k-points): 7 s on 4 vCPUs (AMD EPYC).", "Our DFT code, r²SCAN DFPT Γ-point phonons, permittivity and Born charges with their ground state (14 atoms, 4×4×4 k-mesh, further k-points of its own for the field's response): 27 s on 4 vCPUs (Intel Xeon 6975P-C).", "pydefect, finite-size charge corrections, 15 runs: 2 to 4 s each on 4 vCPUs, summing to 36 s.", "Its runs, timed or not, include those on the perfect crystal, and the semilocal search for the defect's structures."]}}